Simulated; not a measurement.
{"material": "CoSn₂ on Ge(111)", "family": "metallic compounds on silicon and germanium", "design": {"semiconductor": "Ge", "face": "(111)", "contact": "CoSn2"}, "name": "CoSn₂ on Ge(111)", "semiconductor": "Ge", "semiconductor_face": "(111)", "contact": "CoSn2", "contact_structure": "relaxed from COD 1524261", "contact_space_group": "I4/mcm", "spin": "none, so any magnetic order is left out", "terminating_element": null, "segregated_element": null, "method": "Periodic cells of alternating semiconductor and contact, each with two interfaces and its own orientation of the contact, which takes the strain. The learned potential PET-MAD chose each cell's endings and arrangement. Our DFT code then relaxed all but the semiconductor's middle in r²SCAN (PAW, 480 eV). A barrier joins r²SCAN's Fermi level to the bulk's HSE06 band edges through the electrostatic potential in that middle, with spin–orbit coupling in the valence edge. It and the interface energy are means of the cell's two interfaces. The interface energy is against the bulk semiconductor and the strained contact, whose strain energy is the learned potential's, at the chemical potentials given, which are in the middle of any range that is left free, and against the pure element for any added atoms. That with no reservoir has each cell at the potentials that favour it least, of those that the two crystals allow. A relaxation has settled once its forces are under 0.12 eV/Å and the next step promises under 0.03 eV, or once they are under 0.35 eV/Å and two steps have gained under 0.03 eV.", "check_against_measurements": {"summary": "This method failed its comparison with measurements on such contacts. Against published barriers of 12 compound contacts on Si and Ge, half of them sputtered nitrides and most with one reading, it was 0.30 eV off (root mean square). The difference between two contacts was 0.36 eV off, which is worse than the 0.26 eV of predicting none, and had the right sign in only 7 of 18 pairs that differ by 0.2 eV or more. Three of the nitrides, including the worst miss, had an amorphous layer at the interface, which the calculation lacks, but it fails without them too. SiGe and interface energies are unchecked. So these values are this method's, and aren't known to be a real contact's.", "properties": {}}, "known_limit": "In the comparison with measurements, six of the seven contacts on Ge whose electron barriers were calculated under 0.35 eV measure 0.49 to 0.60 eV. So a low calculated electron barrier on Ge, or a high one for holes, is probably not a real contact's.", "notes": ["every interface is clean and at 0 K; the search lets the outer 3 to 4 Å of each crystal mix, which for a reactive metal can take up most or all of the contact, as that may be only 11 Å thick", "the search is short and can miss the lowest arrangement, and the barriers have no image lowering or band bending", "the k-mesh is shifted to leave out the zone's centre, so states at a band's very edge aren't sampled; a negative barrier means that the Fermi level lies in the band, and its size is rough", "VASP supplied the band edges' small steps from the k-mesh to the true extrema, and the spin–orbit shift"], "caution": "Some of these results are doubtful; see the notes after them.", "electron_barrier_eV": 0.7, "hole_barrier_eV": -0.05, "hse06_band_gap_eV": 0.65, "interface_energy_J_per_m2": 0.71, "interface_energy_with_no_reservoir_J_per_m2": 0.71, "values_are": "means over the cells", "cells_without_a_result": 0, "barrier_standard_error_eV": 0.08, "barrier_standard_error_is": "from the 0.14 eV by which such a contact's cells usually scatter", "chemical_potentials_against_the_elements_eV": {"Ge": 0.0, "Co": 0.03, "Sn": 0.03}, "cells": [{"contact_face": "(110)", "contact_strains_percent": [3.0, -2.2], "area_angstrom2": 97.6, "formula": "Co34Ge100Sn48", "electron_barrier_eV": 0.71, "hole_barrier_eV": -0.06, "interface_energy_J_per_m2": 0.79, "rough_electron_barriers_at_the_semiconductors_upper_and_lower_faces_from_the_field_in_its_middle_eV": [0.79, 0.63], "k_mesh": [4, 4, 1], "largest_force_eV_per_angstrom": 0.089, "relaxation_settled": true, "thickest_mixed_layer_angstrom": 0.0, "contact_atoms": 82, "contact_atoms_over_3.6_angstrom_from_the_semiconductors": 53, "structure_from_the_learned_potential": {"lattice_angstrom": [[-2.007, 10.427, 0.0], [-8.027, -6.951, 0.0], [-0.379, -4.909, 38.247]], "species": ["Sn", "Sn", "Sn", "Sn", "Sn", "Sn", "Sn", "Sn", "Sn", "Sn", "Sn", "Sn", "Co", "Co", "Co", "Co", "Co", "Co", "Co", "Co", "Co", "Ge", "Ge", "Ge", "Ge", "Ge", "Ge", "Ge", "Ge", "Ge", "Ge", "Ge", "Ge", "Ge", "Ge", "Ge", "Ge", "Ge", "Ge", "Ge", "Ge", "Ge", "Ge", "Ge", "Ge", "Ge", "Ge", "Ge", "Ge", "Ge", "Ge", "Ge", "Ge", "Ge", "Ge", "Ge", "Ge", "Ge", "Ge", "Ge", "Ge", "Ge", "Ge", "Ge", "Ge", "Ge", "Ge", "Ge", "Ge", "Ge", "Ge", "Ge", "Ge", "Ge", "Ge", "Ge", "Ge", "Ge", "Ge", "Ge", "Ge", "Ge", "Ge", "Ge", "Ge", "Ge", "Ge", "Ge", "Ge", "Ge", "Ge", "Ge", "Ge", "Ge", "Ge", "Ge", "Ge", "Ge", "Ge", "Ge", "Ge", "Ge", "Ge", "Ge", "Ge", "Ge", "Ge", "Ge", "Ge", "Ge", "Ge", "Ge", "Ge", "Ge", "Ge", "Ge", "Ge", "Ge", "Ge", "Ge", "Ge", "Sn", "Co", "Co", "Co", "Co", "Co", "Co", "Co", "Co", "Co", "Sn", "Sn", "Sn", "Sn", "Sn", "Sn", "Sn", "Sn", "Sn", "Sn", "Sn", "Sn", "Sn", "Sn", "Sn", "Co", "Co", "Co", "Co", "Co", "Co", "Co", "Co", "Sn", "Sn", "Sn", "Sn", "Sn", "Sn", "Sn", "Sn", "Sn", "Sn", "Sn", "Sn", "Sn", "Sn", "Sn", "Sn", "Co", "Co", "Co", "Co", "Co", "Co", "Co", "Co", "Sn", "Sn", "Sn", "Sn"], "cartesian_positions_angstrom": [[-3.51, 2.622, -14.788], [-2.515, 5.578, -14.782], [-6.616, 2.108, -14.734], [-8.66, 4.427, -14.741], [-4.658, 7.858, -14.746], [-5.577, -3.081, -14.662], [-1.513, 0.29, -14.67], [-7.644, -0.779, -14.641], [-5.606, 5.002, -12.889], [-4.633, -0.218, -12.823], [-8.609, -3.716, -12.814], [-9.616, 1.511, -12.797], [-3.035, 4.077, -12.742], [-3.582, 6.662, -12.717], [-5.021, 2.438, -12.702], [-7.637, 3.28, -12.63], [-2.573, 1.456, -12.616], [-6.194, -4.575, -12.601], [-2.126, -1.211, -12.607], [-6.618, -1.901, -12.524], [-7.063, 0.795, -12.506], [-2.165, 5.594, -11.318], [-9.008, 4.3, -11.161], [-4.874, 7.578, -11.066], [-5.416, -3.132, -10.983], [-7.806, -0.681, -10.947], [-3.402, 2.754, -10.909], [-6.413, 2.441, -10.9], [-2.23, 0.076, -10.76], [-0.051, 0.078, -8.86], [-2.171, 3.447, -8.745], [-3.898, -0.019, -8.738], [-4.083, 7.001, -8.718], [-6.103, 3.368, -8.613], [-5.967, -3.434, -8.589], [-7.971, -0.085, -8.575], [-2.005, 8.13, -7.909], [-4.094, 4.657, -7.832], [-8.063, 4.639, -7.816], [-8.089, -2.398, -7.808], [-5.948, 1.074, -7.779], [-2.015, 1.204, -7.741], [-3.988, -2.266, -7.726], [-8.027, -2.317, -5.325], [-2.007, 8.11, -5.325], [-6.02, 1.158, -5.325], [-8.027, 4.634, -5.325], [-2.007, 1.158, -5.325], [-4.013, 4.634, -5.325], [-4.013, -2.317, -5.325], [-6.02, -1.158, -4.506], [-8.027, 2.317, -4.506], [-4.013, 2.317, -4.506], [-6.02, 5.793, -4.506], [-8.027, -4.634, -4.506], [-2.007, 5.793, -4.506], [-2.007, -1.158, -4.506], [-6.02, -1.158, -2.048], [-8.027, 2.317, -2.048], [-4.013, 2.317, -2.048], [-6.02, 5.793, -2.048], [-8.027, -4.634, -2.048], [-2.007, 5.793, -2.048], [-2.007, -1.158, -2.048], [-4.013, 0.0, -1.229], [-6.02, 3.476, -1.229], [-2.007, 3.476, -1.229], [-4.013, 6.951, -1.229], [-6.02, -3.476, -1.229], [-8.027, 0.0, -1.229], [-2.007, 10.427, -1.229], [-4.013, 0.0, 1.229], [-6.02, 3.476, 1.229], [-2.007, 3.476, 1.229], [-4.013, 6.951, 1.229], [-6.02, -3.476, 1.229], [-8.027, 0.0, 1.229], [0.0, 0.0, 1.229], [-2.007, 1.158, 2.048], [-4.013, 4.634, 2.048], [-8.027, -2.317, 2.048], [-2.007, 8.11, 2.048], [-4.013, -2.317, 2.048], [-6.02, 1.158, 2.048], [-8.027, 4.634, 2.048], [-2.007, 1.158, 4.506], [-4.013, 4.634, 4.506], [-8.027, -2.317, 4.506], [-2.007, 8.11, 4.506], [-4.013, -2.317, 4.506], [-6.02, 1.158, 4.506], [-8.027, 4.634, 4.506], [-8.027, -4.634, 5.325], [-2.007, 5.793, 5.325], [-6.02, -1.158, 5.325], [-8.027, 2.317, 5.325], [-2.007, -1.158, 5.325], [-4.013, 2.317, 5.325], [-6.02, 5.793, 5.325], [-2.05, 5.687, 7.731], [-3.878, 2.324, 7.751], [-8.15, -4.584, 7.755], [-1.965, -1.191, 7.819], [-6.022, -1.097, 7.839], [-6.059, 5.795, 7.84], [-8.045, 2.298, 7.862], [-5.932, 3.407, 8.536], [-6.15, -3.443, 8.56], [-8.154, -0.05, 8.651], [0.002, 0.085, 8.657], [-3.998, 6.866, 8.652], [-3.911, 0.039, 8.678], [-2.013, 3.495, 8.906], [-5.273, 3.096, 10.889], [-6.653, -2.986, 10.935], [-7.974, 2.332, 10.985], [-2.955, 0.571, 10.968], [-9.05, -0.45, 10.996], [-0.351, 0.854, 11.049], [-3.607, 6.183, 11.044], [-4.312, -2.26, 11.348], [-1.967, 3.523, 12.077], [-7.518, -4.418, 12.474], [-7.888, -1.754, 12.485], [-4.047, 1.901, 12.48], [-4.446, 4.501, 12.476], [-9.014, 3.454, 12.688], [-4.923, 7.079, 12.708], [-8.42, 0.92, 12.743], [-6.516, 2.724, 12.801], [-3.492, -0.754, 12.755], [-6.986, 5.292, 12.837], [-5.965, 0.095, 12.865], [-2.957, 8.747, 12.9], [-6.939, -2.89, 14.628], [-8.996, -0.66, 14.675], [-2.922, 0.764, 14.694], [-8.062, -5.687, 14.706], [-4.862, 3.04, 14.706], [-3.872, 5.852, 14.707], [-4.005, -2.25, 14.781], [-8.029, 2.368, 14.82], [-2.986, 8.756, 16.073], [-6.979, 5.306, 16.058], [-1.916, 3.556, 16.191], [-5.965, 0.054, 16.06], [-4.964, 7.021, 16.938], [-8.983, 3.562, 16.924], [-3.963, 1.824, 16.919], [-7.97, -1.678, 16.94], [-3.46, -0.781, 16.946], [-7.472, -4.273, 16.94], [-4.47, 4.428, 16.922], [-8.483, 0.914, 16.929], [-5.485, -2.535, 17.646], [-1.451, 0.907, 17.661], [-6.461, 2.678, 17.632], [-2.461, 6.188, 17.661], [-2.44, -1.954, 19.13], [-6.444, -5.42, 19.131], [-3.445, 3.268, 19.122], [-7.449, -0.213, 19.123], [-5.495, 5.566, 19.122], [-9.497, 2.1, 19.116], [-4.491, 0.364, 19.116], [-8.491, -3.118, 19.15], [-2.462, 6.157, 20.605], [-6.484, 2.68, 20.597], [-1.436, 0.945, 20.604], [-5.465, -2.535, 20.606], [-4.471, 4.412, 21.312], [-8.476, 0.956, 21.307], [-3.466, -0.8, 21.303], [-7.464, -4.264, 21.355], [-4.961, 7.002, 21.317], [-8.98, 3.559, 21.321], [-3.965, 1.808, 21.293], [-7.975, -1.652, 21.325], [-6.975, 5.268, 22.192], [-2.924, 8.773, 22.174], [-5.98, 0.09, 22.175], [-1.979, 3.545, 22.185]]}, "structure_relaxed_in_r2scan": {"lattice_angstrom": [[-2.007, 10.427, 0.0], [-8.027, -6.951, 0.0], [-0.383, -4.922, 38.266]], "species": ["Sn", "Sn", "Sn", "Sn", "Sn", "Sn", "Sn", "Sn", "Sn", "Sn", "Sn", "Sn", "Co", "Co", "Co", "Co", "Co", "Co", "Co", "Co", "Co", "Ge", "Ge", "Ge", "Ge", "Ge", "Ge", "Ge", "Ge", "Ge", "Ge", "Ge", "Ge", "Ge", "Ge", "Ge", "Ge", "Ge", "Ge", "Ge", "Ge", "Ge", "Ge", "Ge", "Ge", "Ge", "Ge", "Ge", "Ge", "Ge", "Ge", "Ge", "Ge", "Ge", "Ge", "Ge", "Ge", "Ge", "Ge", "Ge", "Ge", "Ge", "Ge", "Ge", "Ge", "Ge", "Ge", "Ge", "Ge", "Ge", "Ge", "Ge", "Ge", "Ge", "Ge", "Ge", "Ge", "Ge", "Ge", "Ge", "Ge", "Ge", "Ge", "Ge", "Ge", "Ge", "Ge", "Ge", "Ge", "Ge", "Ge", "Ge", "Ge", "Ge", "Ge", "Ge", "Ge", "Ge", "Ge", "Ge", "Ge", "Ge", "Ge", "Ge", "Ge", "Ge", "Ge", "Ge", "Ge", "Ge", "Ge", "Ge", "Ge", "Ge", "Ge", "Ge", "Ge", "Ge", "Ge", "Ge", "Ge", "Sn", "Co", "Co", "Co", "Co", "Co", "Co", "Co", "Co", "Co", "Sn", "Sn", "Sn", "Sn", "Sn", "Sn", "Sn", "Sn", "Sn", "Sn", "Sn", "Sn", "Sn", "Sn", "Sn", "Co", "Co", "Co", "Co", "Co", "Co", "Co", "Co", "Sn", "Sn", "Sn", "Sn", "Sn", "Sn", "Sn", "Sn", "Sn", "Sn", "Sn", "Sn", "Sn", "Sn", "Sn", "Sn", "Co", "Co", "Co", "Co", "Co", "Co", "Co", "Co", "Sn", "Sn", "Sn", "Sn"], "cartesian_positions_angstrom": [[-3.482, 2.633, -14.783], [-2.516, 5.598, -14.798], [-6.614, 2.124, -14.728], [-8.653, 4.442, -14.738], [-4.647, 7.87, -14.736], [-5.585, -3.072, -14.645], [-1.503, 0.289, -14.646], [-7.639, -0.774, -14.655], [-5.619, 5.026, -12.908], [-4.658, -0.22, -12.921], [-8.604, -3.708, -12.818], [-9.605, 1.512, -12.788], [-3.02, 4.095, -12.756], [-3.58, 6.666, -12.721], [-4.994, 2.458, -12.697], [-7.639, 3.285, -12.624], [-2.562, 1.472, -12.605], [-6.189, -4.579, -12.593], [-2.141, -1.207, -12.577], [-6.646, -1.892, -12.516], [-7.051, 0.817, -12.52], [-2.094, 5.613, -11.385], [-9.041, 4.288, -11.172], [-4.876, 7.548, -11.042], [-5.418, -3.128, -10.979], [-7.765, -0.636, -10.92], [-3.344, 2.817, -10.903], [-6.404, 2.464, -10.905], [-2.559, 0.057, -10.768], [-0.008, 0.093, -8.823], [-2.188, 3.431, -8.683], [-3.928, -0.032, -8.636], [-4.082, 7.012, -8.702], [-6.1, 3.381, -8.604], [-5.983, -3.449, -8.602], [-7.994, -0.076, -8.558], [-2.009, 8.142, -7.896], [-4.104, 4.67, -7.823], [-8.053, 4.64, -7.798], [-8.083, -2.401, -7.818], [-5.974, 1.089, -7.77], [-2.002, 1.174, -7.75], [-4.007, -2.304, -7.716], [-8.027, -2.317, -5.325], [-2.007, 8.11, -5.325], [-6.02, 1.158, -5.325], [-8.027, 4.634, -5.325], [-2.007, 1.158, -5.325], [-4.013, 4.634, -5.325], [-4.013, -2.317, -5.325], [-6.02, -1.158, -4.506], [-8.027, 2.317, -4.506], [-4.013, 2.317, -4.506], [-6.02, 5.793, -4.506], [-8.027, -4.634, -4.506], [-2.007, 5.793, -4.506], [-2.007, -1.158, -4.506], [-6.02, -1.158, -2.048], [-8.027, 2.317, -2.048], [-4.013, 2.317, -2.048], [-6.02, 5.793, -2.048], [-8.027, -4.634, -2.048], [-2.007, 5.793, -2.048], [-2.007, -1.158, -2.048], [-4.013, 0.0, -1.229], [-6.02, 3.476, -1.229], [-2.007, 3.476, -1.229], [-4.013, 6.951, -1.229], [-6.02, -3.476, -1.229], [-8.027, 0.0, -1.229], [-2.007, 10.427, -1.229], [-4.013, 0.0, 1.229], [-6.02, 3.476, 1.229], [-2.007, 3.476, 1.229], [-4.013, 6.951, 1.229], [-6.02, -3.476, 1.229], [-8.027, 0.0, 1.229], [0.0, 0.0, 1.229], [-2.007, 1.158, 2.048], [-4.013, 4.634, 2.048], [-8.027, -2.317, 2.048], [-2.007, 8.11, 2.048], [-4.013, -2.317, 2.048], [-6.02, 1.158, 2.048], [-8.027, 4.634, 2.048], [-2.007, 1.158, 4.506], [-4.013, 4.634, 4.506], [-8.027, -2.317, 4.506], [-2.007, 8.11, 4.506], [-4.013, -2.317, 4.506], [-6.02, 1.158, 4.506], [-8.027, 4.634, 4.506], [-8.027, -4.634, 5.325], [-2.007, 5.793, 5.325], [-6.02, -1.158, 5.325], [-8.027, 2.317, 5.325], [-2.007, -1.158, 5.325], [-4.013, 2.317, 5.325], [-6.02, 5.793, 5.325], [-2.038, 5.695, 7.731], [-3.889, 2.325, 7.757], [-8.13, -4.594, 7.756], [-1.963, -1.194, 7.811], [-6.022, -1.099, 7.844], [-6.053, 5.794, 7.838], [-8.049, 2.296, 7.835], [-5.946, 3.406, 8.523], [-6.129, -3.454, 8.545], [-8.141, -0.048, 8.634], [0.005, 0.074, 8.643], [-3.992, 6.868, 8.629], [-3.909, 0.036, 8.651], [-1.997, 3.494, 8.872], [-5.288, 3.123, 10.892], [-6.648, -3.029, 10.918], [-7.952, 2.322, 11.028], [-2.994, 0.559, 10.936], [-9.01, -0.434, 10.971], [-0.388, 0.815, 11.03], [-3.576, 6.223, 11.018], [-4.336, -2.225, 11.371], [-1.973, 3.513, 11.81], [-7.532, -4.443, 12.462], [-7.848, -1.754, 12.456], [-4.063, 1.914, 12.462], [-4.439, 4.541, 12.442], [-9.02, 3.464, 12.682], [-4.919, 7.086, 12.693], [-8.419, 0.911, 12.754], [-6.501, 2.741, 12.826], [-3.483, -0.732, 12.76], [-6.993, 5.308, 12.833], [-5.957, 0.104, 12.903], [-2.944, 8.74, 12.903], [-6.958, -2.897, 14.612], [-8.997, -0.674, 14.66], [-2.924, 0.773, 14.688], [-8.065, -5.676, 14.705], [-4.842, 3.058, 14.697], [-3.87, 5.863, 14.704], [-3.997, -2.248, 14.768], [-8.033, 2.368, 14.81], [-2.977, 8.754, 16.053], [-6.973, 5.302, 16.055], [-1.923, 3.569, 16.247], [-5.965, 0.052, 16.044], [-4.957, 7.017, 16.927], [-8.979, 3.568, 16.908], [-3.958, 1.832, 16.925], [-7.96, -1.686, 16.95], [-3.444, -0.783, 16.944], [-7.479, -4.264, 16.956], [-4.457, 4.424, 16.936], [-8.487, 0.919, 16.925], [-5.478, -2.532, 17.638], [-1.445, 0.901, 17.652], [-6.457, 2.675, 17.626], [-2.452, 6.201, 17.657], [-2.442, -1.962, 19.128], [-6.447, -5.427, 19.133], [-3.446, 3.268, 19.149], [-7.455, -0.216, 19.126], [-5.491, 5.572, 19.126], [-9.489, 2.108, 19.111], [-4.484, 0.365, 19.12], [-8.485, -3.113, 19.17], [-2.463, 6.153, 20.623], [-6.485, 2.689, 20.618], [-1.437, 0.956, 20.618], [-5.457, -2.541, 20.624], [-4.473, 4.414, 21.328], [-8.475, 0.96, 21.313], [-3.473, -0.803, 21.311], [-7.451, -4.259, 21.366], [-4.961, 7.005, 21.329], [-8.972, 3.557, 21.326], [-3.966, 1.811, 21.305], [-7.972, -1.656, 21.344], [-6.971, 5.271, 22.213], [-2.922, 8.78, 22.165], [-5.983, 0.092, 22.184], [-1.977, 3.549, 22.203]]}}, {"contact_face": "(112)", "contact_strains_percent": [3.0, 1.7], "area_angstrom2": 97.6, "formula": "Co24Ge103Sn48", "electron_barrier_eV": 0.71, "hole_barrier_eV": -0.06, "interface_energy_J_per_m2": 0.7, "k_mesh": [4, 4, 1], "largest_force_eV_per_angstrom": 0.07, "relaxation_settled": true, "thickest_mixed_layer_angstrom": 0.0, "contact_atoms": 72, "contact_atoms_over_3.6_angstrom_from_the_semiconductors": 49, "structure_from_the_learned_potential": {"lattice_angstrom": [[-2.007, 10.427, 0.0], [-8.027, -6.951, 0.0], [-0.402, 3.738, 38.609]], "species": ["Sn", "Sn", "Sn", "Sn", "Co", "Co", "Co", "Co", "Sn", "Sn", "Sn", "Sn", "Co", "Co", "Co", "Co", "Sn", "Sn", "Sn", "Sn", "Sn", "Sn", "Ge", "Ge", "Ge", "Ge", "Ge", "Ge", "Ge", "Ge", "Ge", "Ge", "Ge", "Ge", "Ge", "Ge", "Ge", "Ge", "Ge", "Ge", "Ge", "Ge", "Ge", "Ge", "Ge", "Ge", "Ge", "Ge", "Ge", "Ge", "Ge", "Ge", "Ge", "Ge", "Ge", "Ge", "Ge", "Ge", "Ge", "Ge", "Ge", "Ge", "Ge", "Ge", "Ge", "Ge", "Ge", "Ge", "Ge", "Ge", "Ge", "Ge", "Ge", "Ge", "Ge", "Ge", "Ge", "Ge", "Ge", "Ge", "Ge", "Ge", "Ge", "Ge", "Ge", "Ge", "Ge", "Ge", "Ge", "Ge", "Ge", "Ge", "Ge", "Ge", "Ge", "Ge", "Ge", "Ge", "Ge", "Ge", "Ge", "Ge", "Ge", "Ge", "Ge", "Ge", "Ge", "Ge", "Ge", "Ge", "Ge", "Ge", "Ge", "Ge", "Ge", "Ge", "Ge", "Ge", "Ge", "Ge", "Ge", "Ge", "Ge", "Ge", "Ge", "Sn", "Sn", "Sn", "Co", "Co", "Sn", "Sn", "Co", "Sn", "Co", "Sn", "Sn", "Sn", "Sn", "Co", "Co", "Co", "Co", "Sn", "Sn", "Sn", "Sn", "Sn", "Sn", "Sn", "Sn", "Co", "Co", "Co", "Co", "Sn", "Sn", "Sn", "Sn", "Sn", "Sn", "Sn", "Sn", "Co", "Co", "Co", "Co", "Sn", "Sn", "Sn", "Sn", "Sn", "Sn", "Sn", "Sn"], "cartesian_positions_angstrom": [[-8.153, 4.964, -14.914], [-1.034, 0.916, -14.873], [-2.03, 6.187, -14.774], [-7.089, -0.18, -14.75], [-6.866, 2.552, -14.833], [-3.363, 8.646, -14.835], [-5.855, -2.595, -14.76], [-2.348, 3.478, -14.725], [-5.395, 6.894, -13.951], [-4.244, 1.678, -13.853], [-9.072, 2.095, -13.05], [-8.12, -3.084, -13.063], [-5.756, -4.194, -12.777], [-1.838, 1.914, -12.699], [-3.076, 7.303, -12.669], [-6.476, 1.246, -12.588], [-6.432, 3.957, -12.525], [-3.393, 4.726, -12.426], [-2.259, -0.692, -12.413], [-5.351, -1.191, -12.38], [-7.653, -5.811, -11.538], [-8.468, -0.34, -11.481], [-4.914, -3.465, -10.839], [-4.396, 7.23, -10.829], [-2.798, 2.67, -10.809], [-5.218, 1.825, -10.705], [-8.011, -6.824, -8.84], [-8.059, -0.019, -8.752], [-4.054, 0.061, -8.812], [-5.999, 3.389, -8.727], [-2.052, 3.432, -8.587], [-5.906, -3.474, -8.571], [-3.99, 7.012, -8.451], [-8.018, -2.322, -7.864], [-1.946, 8.206, -7.839], [-8.001, 4.605, -7.822], [-6.042, 1.109, -7.767], [-2.035, 1.121, -7.791], [-4.05, 4.615, -7.784], [-3.999, -2.206, -7.739], [-8.027, -2.317, -5.325], [-2.007, 8.11, -5.325], [-6.02, 1.158, -5.325], [-8.027, 4.634, -5.325], [-2.007, 1.158, -5.325], [-4.013, 4.634, -5.325], [-4.013, -2.317, -5.325], [-6.02, -1.158, -4.506], [-8.027, 2.317, -4.506], [-4.013, 2.317, -4.506], [-6.02, 5.793, -4.506], [-8.027, -4.634, -4.506], [-2.007, 5.793, -4.506], [-2.007, -1.158, -4.506], [-6.02, -1.158, -2.048], [-8.027, 2.317, -2.048], [-4.013, 2.317, -2.048], [-6.02, 5.793, -2.048], [-8.027, -4.634, -2.048], [-2.007, 5.793, -2.048], [-2.007, -1.158, -2.048], [-4.013, 0.0, -1.229], [-6.02, 3.476, -1.229], [-2.007, 3.476, -1.229], [-4.013, 6.951, -1.229], [-6.02, -3.476, -1.229], [-8.027, 0.0, -1.229], [-2.007, 10.427, -1.229], [-4.013, 0.0, 1.229], [-6.02, 3.476, 1.229], [-2.007, 3.476, 1.229], [-4.013, 6.951, 1.229], [-6.02, -3.476, 1.229], [-8.027, 0.0, 1.229], [0.0, 0.0, 1.229], [-2.007, 1.158, 2.048], [-4.013, 4.634, 2.048], [-8.027, -2.317, 2.048], [-2.007, 8.11, 2.048], [-4.013, -2.317, 2.048], [-6.02, 1.158, 2.048], [-8.027, 4.634, 2.048], [-2.007, 1.158, 4.506], [-4.013, 4.634, 4.506], [-8.027, -2.317, 4.506], [-2.007, 8.11, 4.506], [-4.013, -2.317, 4.506], [-6.02, 1.158, 4.506], [-8.027, 4.634, 4.506], [-8.027, -4.634, 5.325], [-2.007, 5.793, 5.325], [-6.02, -1.158, 5.325], [-8.027, 2.317, 5.325], [-2.007, -1.158, 5.325], [-4.013, 2.317, 5.325], [-6.02, 5.793, 5.325], [-4.034, 2.316, 7.757], [-5.995, 5.782, 7.765], [-8.018, -4.69, 7.78], [-1.96, 5.804, 7.783], [-8.095, 2.306, 7.802], [-2.028, -1.129, 7.824], [-6.027, -1.107, 7.83], [-2.001, 3.455, 8.497], [-6.007, -3.479, 8.511], [-6.066, 3.446, 8.539], [-3.978, 6.949, 8.578], [-4.019, 0.062, 8.72], [-8.041, 0.033, 8.761], [-2.039, 10.409, 8.776], [-1.997, 3.431, 10.907], [-5.986, -3.498, 10.935], [-6.07, 3.37, 10.969], [-3.962, 6.951, 11.031], [-4.02, 0.178, 11.241], [-8.093, 0.095, 11.302], [-2.066, 10.386, 11.334], [-3.989, -2.26, 11.613], [-8.018, -2.351, 11.67], [-4.044, 4.55, 11.65], [-7.962, 4.632, 11.914], [-1.964, 1.367, 12.299], [-6.088, 1.231, 12.309], [-2.173, 8.012, 12.406], [-7.78, -3.514, 13.845], [-4.179, 3.278, 14.019], [-3.384, -2.109, 14.134], [-7.595, 4.048, 14.589], [-1.766, 2.248, 14.644], [-6.096, 1.576, 14.7], [-1.713, 5.359, 14.726], [-6.459, -1.047, 14.756], [-2.835, 7.724, 14.76], [-0.523, -0.052, 14.782], [-5.581, -3.548, 15.017], [-3.733, 0.562, 15.393], [-4.888, 5.79, 15.449], [-8.493, 1.151, 15.894], [-7.606, -4.246, 16.502], [-7.064, 5.295, 17.02], [-1.552, 1.006, 17.065], [-6.083, 0.182, 17.066], [-2.601, 6.198, 17.068], [-2.788, 3.46, 16.998], [-5.777, 2.878, 16.997], [-3.793, 8.65, 17.054], [-4.81, -2.294, 17.114], [-8.104, -1.531, 17.68], [-9.034, 3.48, 17.756], [-4.805, 5.705, 18.529], [-3.791, 0.514, 18.515], [-2.298, 4.808, 19.312], [-1.275, -0.43, 19.312], [-6.769, 3.928, 19.299], [-5.776, -1.256, 19.314], [-2.011, 7.545, 19.301], [-1.028, 2.313, 19.327], [-6.033, -4.071, 19.32], [-7.053, 1.186, 19.299], [-3.269, -2.18, 20.078], [-4.28, 3.033, 20.065], [-8.033, -1.805, 20.771], [-9.029, 3.395, 20.821], [-5.518, -2.712, 21.519], [-6.527, 2.512, 21.556], [-2.0, 3.38, 21.528], [-2.987, 8.587, 21.575], [-5.262, 0.073, 21.579], [-6.246, 5.254, 21.585], [-3.264, 5.857, 21.592], [-2.271, 0.607, 21.589], [-8.517, 0.728, 22.386], [-7.516, -4.513, 22.373], [-3.244, -2.375, 23.175], [-4.246, 2.881, 23.162]]}, "structure_relaxed_in_r2scan": {"lattice_angstrom": [[-2.007, 10.427, 0.0], [-8.027, -6.951, 0.0], [-0.416, 3.743, 38.633]], "species": ["Sn", "Sn", "Sn", "Sn", "Co", "Co", "Co", "Co", "Sn", "Sn", "Sn", "Sn", "Co", "Co", "Co", "Co", "Sn", "Sn", "Sn", "Sn", "Sn", "Sn", "Ge", "Ge", "Ge", "Ge", "Ge", "Ge", "Ge", "Ge", "Ge", "Ge", "Ge", "Ge", "Ge", "Ge", "Ge", "Ge", "Ge", "Ge", "Ge", "Ge", "Ge", "Ge", "Ge", "Ge", "Ge", "Ge", "Ge", "Ge", "Ge", "Ge", "Ge", "Ge", "Ge", "Ge", "Ge", "Ge", "Ge", "Ge", "Ge", "Ge", "Ge", "Ge", "Ge", "Ge", "Ge", "Ge", "Ge", "Ge", "Ge", "Ge", "Ge", "Ge", "Ge", "Ge", "Ge", "Ge", "Ge", "Ge", "Ge", "Ge", "Ge", "Ge", "Ge", "Ge", "Ge", "Ge", "Ge", "Ge", "Ge", "Ge", "Ge", "Ge", "Ge", "Ge", "Ge", "Ge", "Ge", "Ge", "Ge", "Ge", "Ge", "Ge", "Ge", "Ge", "Ge", "Ge", "Ge", "Ge", "Ge", "Ge", "Ge", "Ge", "Ge", "Ge", "Ge", "Ge", "Ge", "Ge", "Ge", "Ge", "Ge", "Ge", "Ge", "Sn", "Sn", "Sn", "Co", "Co", "Sn", "Sn", "Co", "Sn", "Co", "Sn", "Sn", "Sn", "Sn", "Co", "Co", "Co", "Co", "Sn", "Sn", "Sn", "Sn", "Sn", "Sn", "Sn", "Sn", "Co", "Co", "Co", "Co", "Sn", "Sn", "Sn", "Sn", "Sn", "Sn", "Sn", "Sn", "Co", "Co", "Co", "Co", "Sn", "Sn", "Sn", "Sn", "Sn", "Sn", "Sn", "Sn"], "cartesian_positions_angstrom": [[-8.142, 4.95, -14.913], [-1.051, 0.915, -14.875], [-2.06, 6.187, -14.757], [-7.066, -0.187, -14.724], [-6.887, 2.536, -14.828], [-3.336, 8.677, -14.849], [-5.861, -2.612, -14.725], [-2.368, 3.471, -14.686], [-5.455, 6.892, -13.916], [-4.238, 1.677, -13.844], [-9.076, 2.033, -12.992], [-8.085, -3.112, -13.032], [-5.785, -4.335, -12.716], [-1.824, 1.93, -12.684], [-3.148, 7.298, -12.676], [-6.45, 1.245, -12.568], [-6.437, 3.895, -12.51], [-3.373, 4.721, -12.423], [-2.257, -0.684, -12.454], [-5.37, -1.162, -12.326], [-7.674, -5.88, -11.492], [-8.418, -0.391, -11.427], [-4.978, -3.416, -10.825], [-4.442, 7.241, -10.819], [-2.765, 2.718, -10.774], [-5.159, 1.846, -10.669], [-8.016, -6.798, -8.793], [-8.074, -0.021, -8.718], [-4.078, 0.078, -8.777], [-5.998, 3.398, -8.709], [-2.045, 3.459, -8.554], [-5.92, -3.459, -8.555], [-4.0, 6.998, -8.45], [-8.013, -2.323, -7.848], [-1.965, 8.206, -7.849], [-7.993, 4.617, -7.821], [-6.058, 1.122, -7.76], [-2.048, 1.143, -7.792], [-4.051, 4.612, -7.773], [-4.003, -2.206, -7.744], [-8.027, -2.317, -5.325], [-2.007, 8.11, -5.325], [-6.02, 1.158, -5.325], [-8.027, 4.634, -5.325], [-2.007, 1.158, -5.325], [-4.013, 4.634, -5.325], [-4.013, -2.317, -5.325], [-6.02, -1.158, -4.506], [-8.027, 2.317, -4.506], [-4.013, 2.317, -4.506], [-6.02, 5.793, -4.506], [-8.027, -4.634, -4.506], [-2.007, 5.793, -4.506], [-2.007, -1.158, -4.506], [-6.02, -1.158, -2.048], [-8.027, 2.317, -2.048], [-4.013, 2.317, -2.048], [-6.02, 5.793, -2.048], [-8.027, -4.634, -2.048], [-2.007, 5.793, -2.048], [-2.007, -1.158, -2.048], [-4.013, 0.0, -1.229], [-6.02, 3.476, -1.229], [-2.007, 3.476, -1.229], [-4.013, 6.951, -1.229], [-6.02, -3.476, -1.229], [-8.027, 0.0, -1.229], [-2.007, 10.427, -1.229], [-4.013, 0.0, 1.229], [-6.02, 3.476, 1.229], [-2.007, 3.476, 1.229], [-4.013, 6.951, 1.229], [-6.02, -3.476, 1.229], [-8.027, 0.0, 1.229], [0.0, 0.0, 1.229], [-2.007, 1.158, 2.048], [-4.013, 4.634, 2.048], [-8.027, -2.317, 2.048], [-2.007, 8.11, 2.048], [-4.013, -2.317, 2.048], [-6.02, 1.158, 2.048], [-8.027, 4.634, 2.048], [-2.007, 1.158, 4.506], [-4.013, 4.634, 4.506], [-8.027, -2.317, 4.506], [-2.007, 8.11, 4.506], [-4.013, -2.317, 4.506], [-6.02, 1.158, 4.506], [-8.027, 4.634, 4.506], [-8.027, -4.634, 5.325], [-2.007, 5.793, 5.325], [-6.02, -1.158, 5.325], [-8.027, 2.317, 5.325], [-2.007, -1.158, 5.325], [-4.013, 2.317, 5.325], [-6.02, 5.793, 5.325], [-4.026, 2.313, 7.753], [-5.989, 5.78, 7.766], [-8.01, -4.686, 7.78], [-1.962, 5.802, 7.78], [-8.085, 2.303, 7.794], [-2.022, -1.135, 7.821], [-6.02, -1.113, 7.833], [-1.995, 3.455, 8.489], [-5.995, -3.485, 8.508], [-6.058, 3.444, 8.521], [-3.974, 6.942, 8.571], [-4.007, 0.058, 8.703], [-8.035, 0.027, 8.736], [-2.029, 10.406, 8.749], [-1.988, 3.45, 10.908], [-5.98, -3.49, 10.94], [-6.064, 3.377, 10.954], [-3.955, 6.956, 11.026], [-4.005, 0.19, 11.214], [-8.081, 0.114, 11.27], [-2.061, 10.385, 11.302], [-3.981, -2.246, 11.589], [-8.005, -2.322, 11.638], [-4.04, 4.561, 11.631], [-7.963, 4.63, 11.874], [-1.953, 1.363, 12.257], [-6.069, 1.226, 12.256], [-2.15, 8.021, 12.362], [-7.806, -3.441, 13.845], [-4.194, 3.313, 14.004], [-3.368, -2.108, 14.114], [-7.563, 4.074, 14.557], [-1.763, 2.26, 14.646], [-6.081, 1.562, 14.665], [-1.741, 5.371, 14.694], [-6.404, -1.032, 14.721], [-2.805, 7.73, 14.733], [-0.544, -0.04, 14.759], [-5.564, -3.541, 14.999], [-3.721, 0.591, 15.345], [-4.882, 5.801, 15.452], [-8.461, 1.155, 15.82], [-7.599, -4.253, 16.468], [-7.095, 5.262, 17.022], [-1.563, 0.995, 17.084], [-6.103, 0.184, 17.082], [-2.648, 6.183, 17.085], [-2.771, 3.463, 16.976], [-5.799, 2.866, 16.972], [-3.774, 8.654, 17.029], [-4.844, -2.286, 17.092], [-8.124, -1.506, 17.667], [-9.032, 3.469, 17.736], [-4.822, 5.687, 18.531], [-3.8, 0.499, 18.498], [-2.283, 4.816, 19.315], [-1.265, -0.44, 19.319], [-6.764, 3.926, 19.314], [-5.774, -1.272, 19.322], [-2.024, 7.54, 19.307], [-1.045, 2.3, 19.326], [-6.039, -4.07, 19.318], [-7.051, 1.188, 19.306], [-3.283, -2.178, 20.08], [-4.285, 3.042, 20.08], [-8.034, -1.835, 20.762], [-9.038, 3.387, 20.814], [-5.531, -2.714, 21.539], [-6.541, 2.51, 21.58], [-2.018, 3.375, 21.521], [-3.014, 8.583, 21.597], [-5.272, 0.069, 21.602], [-6.271, 5.253, 21.606], [-3.268, 5.861, 21.608], [-2.279, 0.603, 21.619], [-8.534, 0.75, 22.433], [-7.535, -4.5, 22.401], [-3.256, -2.38, 23.18], [-4.257, 2.868, 23.174]]}}, {"contact_face": "(112)", "contact_strains_percent": [3.0, 1.7], "area_angstrom2": 97.6, "formula": "Co22Ge114Sn46", "electron_barrier_eV": 0.69, "hole_barrier_eV": -0.03, "interface_energy_J_per_m2": 0.65, "k_mesh": [4, 4, 1], "largest_force_eV_per_angstrom": 0.044, "relaxation_settled": true, "thickest_mixed_layer_angstrom": 0.0, "contact_atoms": 68, "contact_atoms_over_3.6_angstrom_from_the_semiconductors": 44, "structure_from_the_learned_potential": {"lattice_angstrom": [[-2.007, 10.427, 0.0], [-8.027, -6.951, 0.0], [0.856, 5.187, 40.358]], "species": ["Sn", "Sn", "Sn", "Sn", "Co", "Co", "Co", "Co", "Sn", "Sn", "Sn", "Sn", "Co", "Sn", "Co", "Co", "Sn", "Sn", "Sn", "Ge", "Sn", "Ge", "Ge", "Ge", "Ge", "Ge", "Ge", "Ge", "Ge", "Ge", "Ge", "Ge", "Ge", "Ge", "Ge", "Ge", "Ge", "Ge", "Ge", "Ge", "Ge", "Ge", "Ge", "Ge", "Ge", "Ge", "Ge", "Ge", "Ge", "Ge", "Ge", "Ge", "Ge", "Ge", "Ge", "Ge", "Ge", "Ge", "Ge", "Ge", "Ge", "Ge", "Ge", "Ge", "Ge", "Ge", "Ge", "Ge", "Ge", "Ge", "Ge", "Ge", "Ge", "Ge", "Ge", "Ge", "Ge", "Ge", "Ge", "Ge", "Ge", "Ge", "Ge", "Ge", "Ge", "Ge", "Ge", "Ge", "Ge", "Ge", "Ge", "Ge", "Ge", "Ge", "Ge", "Ge", "Ge", "Ge", "Ge", "Ge", "Ge", "Ge", "Ge", "Ge", "Ge", "Ge", "Ge", "Ge", "Ge", "Ge", "Ge", "Ge", "Ge", "Ge", "Ge", "Ge", "Ge", "Ge", "Ge", "Ge", "Ge", "Ge", "Ge", "Ge", "Ge", "Ge", "Ge", "Ge", "Ge", "Ge", "Ge", "Ge", "Ge", "Sn", "Ge", "Sn", "Sn", "Sn", "Co", "Co", "Sn", "Co", "Sn", "Sn", "Sn", "Sn", "Co", "Co", "Co", "Co", "Sn", "Sn", "Sn", "Sn", "Sn", "Sn", "Sn", "Sn", "Co", "Co", "Co", "Co", "Sn", "Sn", "Sn", "Sn", "Sn", "Sn", "Sn", "Sn", "Co", "Co", "Co", "Co", "Sn", "Sn", "Sn", "Sn", "Sn", "Sn", "Sn", "Sn"], "cartesian_positions_angstrom": [[-1.56, 4.148, -16.851], [-3.567, -1.669, -16.853], [-5.55, 0.622, -16.828], [-7.536, -5.185, -16.763], [-4.028, 2.928, -16.864], [-1.065, -0.562, -16.841], [-8.062, -0.523, -16.801], [-5.06, -4.081, -16.769], [-6.508, 3.734, -15.875], [-2.695, 7.279, -15.674], [-6.567, -2.234, -15.253], [-2.569, 1.19, -15.237], [-1.16, 5.464, -14.581], [-3.668, 4.276, -14.551], [-2.395, -1.342, -14.543], [-4.947, 1.851, -14.566], [-5.693, 6.677, -14.49], [-1.927, 10.058, -14.444], [-7.564, 0.763, -14.409], [-4.668, -0.538, -14.029], [-0.573, 2.99, -14.022], [-1.824, 5.723, -12.258], [-4.186, 2.234, -12.226], [-2.088, -1.216, -12.185], [-8.103, 2.251, -11.985], [-6.008, 5.837, -11.934], [-5.905, -1.102, -11.812], [-8.042, -4.64, -11.578], [-3.88, 6.911, -11.22], [-6.08, 3.457, -11.208], [-2.158, 3.491, -11.128], [-2.105, 10.331, -11.092], [-8.016, -0.045, -11.052], [-5.968, -3.433, -11.004], [-3.912, 0.041, -11.002], [-3.968, 6.939, -8.713], [-6.034, 3.479, -8.697], [-2.066, 3.49, -8.646], [-2.024, 10.402, -8.62], [-8.013, -0.009, -8.598], [-3.976, 0.021, -8.566], [-5.996, -3.461, -8.557], [-4.049, 4.65, -7.796], [-8.03, 4.619, -7.798], [-3.956, -2.319, -7.794], [-6.01, 1.174, -7.792], [-8.052, -2.328, -7.791], [-2.001, 8.092, -7.782], [-1.988, 1.186, -7.77], [-8.027, -2.317, -5.325], [-2.007, 8.11, -5.325], [-6.02, 1.158, -5.325], [-8.027, 4.634, -5.325], [-2.007, 1.158, -5.325], [-4.013, 4.634, -5.325], [-4.013, -2.317, -5.325], [-6.02, -1.158, -4.506], [-8.027, 2.317, -4.506], [-4.013, 2.317, -4.506], [-6.02, 5.793, -4.506], [-8.027, -4.634, -4.506], [-2.007, 5.793, -4.506], [-2.007, -1.158, -4.506], [-6.02, -1.158, -2.048], [-8.027, 2.317, -2.048], [-4.013, 2.317, -2.048], [-6.02, 5.793, -2.048], [-8.027, -4.634, -2.048], [-2.007, 5.793, -2.048], [-2.007, -1.158, -2.048], [-4.013, 0.0, -1.229], [-6.02, 3.476, -1.229], [-2.007, 3.476, -1.229], [-4.013, 6.951, -1.229], [-6.02, -3.476, -1.229], [-8.027, 0.0, -1.229], [-2.007, 10.427, -1.229], [-4.013, 0.0, 1.229], [-6.02, 3.476, 1.229], [-2.007, 3.476, 1.229], [-4.013, 6.951, 1.229], [-6.02, -3.476, 1.229], [-8.027, 0.0, 1.229], [0.0, 0.0, 1.229], [-2.007, 1.158, 2.048], [-4.013, 4.634, 2.048], [-8.027, -2.317, 2.048], [-2.007, 8.11, 2.048], [-4.013, -2.317, 2.048], [-6.02, 1.158, 2.048], [-8.027, 4.634, 2.048], [-2.007, 1.158, 4.506], [-4.013, 4.634, 4.506], [-8.027, -2.317, 4.506], [-2.007, 8.11, 4.506], [-4.013, -2.317, 4.506], [-6.02, 1.158, 4.506], [-8.027, 4.634, 4.506], [-8.027, -4.634, 5.325], [-2.007, 5.793, 5.325], [-6.02, -1.158, 5.325], [-8.027, 2.317, 5.325], [-2.007, -1.158, 5.325], [-4.013, 2.317, 5.325], [-6.02, 5.793, 5.325], [-8.045, -4.661, 7.768], [-2.009, 5.811, 7.78], [-1.981, -1.147, 7.79], [-6.031, 5.776, 7.79], [-6.076, -1.157, 7.793], [-4.008, 2.333, 7.798], [-7.993, 2.302, 7.795], [-4.036, -0.014, 8.558], [-6.058, -3.498, 8.564], [-4.027, 6.958, 8.59], [-1.989, 3.502, 8.622], [-9.974, 3.463, 8.644], [-6.006, 3.471, 8.694], [-8.069, 0.013, 8.712], [-6.124, -3.523, 10.998], [-4.068, -0.044, 11.004], [-4.025, 6.999, 11.041], [-1.905, 3.572, 11.096], [-9.882, 3.461, 11.126], [-5.962, 3.495, 11.202], [-8.158, 0.038, 11.217], [-1.994, 1.161, 11.581], [-4.132, -2.379, 11.802], [-6.033, 1.114, 11.931], [-3.939, 4.703, 11.97], [-7.942, -2.261, 12.188], [-7.853, 4.713, 12.227], [-2.189, 8.175, 12.252], [-1.418, 0.482, 14.02], [-5.345, -2.937, 14.025], [-4.459, 6.177, 14.4], [-2.063, 3.84, 14.444], [-6.329, 0.27, 14.486], [-7.078, 5.097, 14.56], [-7.622, -2.14, 14.542], [-8.356, 2.674, 14.545], [-2.837, 8.432, 14.572], [-7.444, -4.671, 15.236], [-3.445, -1.25, 15.253], [-1.295, 6.626, 15.664], [-5.517, 3.216, 15.874], [-4.955, 0.598, 16.762], [-3.954, 7.46, 16.787], [-7.994, 4.016, 16.855], [-0.921, 4.026, 16.834], [-2.48, 1.706, 16.759], [-6.47, 6.327, 16.823], [-6.447, -1.811, 16.847], [-2.434, 9.75, 16.847], [-7.49, 1.372, 17.47], [-3.42, 4.894, 17.384], [-7.523, -4.728, 18.298], [-3.498, -1.243, 18.281], [-9.04, 3.044, 19.081], [-5.041, 6.57, 19.061], [-1.997, 3.038, 19.051], [-6.017, -0.412, 19.038], [-8.569, -1.55, 19.043], [-4.553, 1.927, 19.03], [-6.526, 4.201, 19.031], [-2.526, 7.658, 19.042], [-5.564, -3.035, 19.852], [-1.558, 0.444, 19.797], [-7.598, 1.263, 20.563], [-3.591, 4.743, 20.508], [-7.16, -1.331, 21.295], [-3.14, 2.121, 21.306], [-2.124, 9.088, 21.267], [-6.121, 5.564, 21.286], [-8.639, 4.476, 21.31], [-4.64, 7.934, 21.32], [-4.608, -0.216, 21.322], [-8.615, -3.693, 21.309], [-5.656, 2.95, 22.076], [-1.631, 6.435, 22.06], [-5.733, -3.189, 22.976], [-1.666, 0.333, 22.889]]}, "structure_relaxed_in_r2scan": {"lattice_angstrom": [[-2.007, 10.427, 0.0], [-8.027, -6.951, 0.0], [0.879, 5.184, 40.384]], "species": ["Sn", "Sn", "Sn", "Sn", "Co", "Co", "Co", "Co", "Sn", "Sn", "Sn", "Sn", "Co", "Sn", "Co", "Co", "Sn", "Sn", "Sn", "Ge", "Sn", "Ge", "Ge", "Ge", "Ge", "Ge", "Ge", "Ge", "Ge", "Ge", "Ge", "Ge", "Ge", "Ge", "Ge", "Ge", "Ge", "Ge", "Ge", "Ge", "Ge", "Ge", "Ge", "Ge", "Ge", "Ge", "Ge", "Ge", "Ge", "Ge", "Ge", "Ge", "Ge", "Ge", "Ge", "Ge", "Ge", "Ge", "Ge", "Ge", "Ge", "Ge", "Ge", "Ge", "Ge", "Ge", "Ge", "Ge", "Ge", "Ge", "Ge", "Ge", "Ge", "Ge", "Ge", "Ge", "Ge", "Ge", "Ge", "Ge", "Ge", "Ge", "Ge", "Ge", "Ge", "Ge", "Ge", "Ge", "Ge", "Ge", "Ge", "Ge", "Ge", "Ge", "Ge", "Ge", "Ge", "Ge", "Ge", "Ge", "Ge", "Ge", "Ge", "Ge", "Ge", "Ge", "Ge", "Ge", "Ge", "Ge", "Ge", "Ge", "Ge", "Ge", "Ge", "Ge", "Ge", "Ge", "Ge", "Ge", "Ge", "Ge", "Ge", "Ge", "Ge", "Ge", "Ge", "Ge", "Ge", "Ge", "Ge", "Ge", "Ge", "Sn", "Ge", "Sn", "Sn", "Sn", "Co", "Co", "Sn", "Co", "Sn", "Sn", "Sn", "Sn", "Co", "Co", "Co", "Co", "Sn", "Sn", "Sn", "Sn", "Sn", "Sn", "Sn", "Sn", "Co", "Co", "Co", "Co", "Sn", "Sn", "Sn", "Sn", "Sn", "Sn", "Sn", "Sn", "Co", "Co", "Co", "Co", "Sn", "Sn", "Sn", "Sn", "Sn", "Sn", "Sn", "Sn"], "cartesian_positions_angstrom": [[-1.599, 4.163, -16.837], [-3.576, -1.697, -16.837], [-5.586, 0.626, -16.812], [-7.545, -5.23, -16.763], [-4.02, 2.916, -16.882], [-1.092, -0.549, -16.868], [-8.104, -0.508, -16.771], [-5.081, -4.064, -16.771], [-6.526, 3.701, -15.82], [-2.668, 7.298, -15.642], [-6.591, -2.238, -15.268], [-2.617, 1.173, -15.21], [-1.167, 5.459, -14.554], [-3.68, 4.233, -14.538], [-2.416, -1.354, -14.537], [-4.969, 1.825, -14.55], [-5.692, 6.661, -14.468], [-2.005, 10.119, -14.389], [-7.54, 0.738, -14.325], [-4.723, -0.592, -14.015], [-0.588, 2.985, -13.991], [-1.826, 5.712, -12.217], [-4.163, 2.233, -12.192], [-2.091, -1.219, -12.15], [-8.105, 2.246, -11.925], [-6.01, 5.841, -11.9], [-5.898, -1.089, -11.784], [-8.04, -4.639, -11.547], [-3.876, 6.908, -11.208], [-6.06, 3.457, -11.207], [-2.163, 3.485, -11.1], [-2.111, 10.323, -11.079], [-8.016, -0.056, -11.03], [-5.968, -3.424, -10.998], [-3.902, 0.041, -10.974], [-3.971, 6.941, -8.7], [-6.045, 3.479, -8.686], [-2.059, 3.488, -8.624], [-2.015, 10.402, -8.6], [-8.01, -0.005, -8.574], [-3.972, 0.027, -8.541], [-5.998, -3.457, -8.552], [-4.048, 4.646, -7.802], [-8.029, 4.626, -7.801], [-3.961, -2.318, -7.797], [-6.008, 1.175, -7.794], [-8.045, -2.329, -7.791], [-2.001, 8.092, -7.78], [-1.98, 1.184, -7.767], [-8.027, -2.317, -5.325], [-2.007, 8.11, -5.325], [-6.02, 1.158, -5.325], [-8.027, 4.634, -5.325], [-2.007, 1.158, -5.325], [-4.013, 4.634, -5.325], [-4.013, -2.317, -5.325], [-6.02, -1.158, -4.506], [-8.027, 2.317, -4.506], [-4.013, 2.317, -4.506], [-6.02, 5.793, -4.506], [-8.027, -4.634, -4.506], [-2.007, 5.793, -4.506], [-2.007, -1.158, -4.506], [-6.02, -1.158, -2.048], [-8.027, 2.317, -2.048], [-4.013, 2.317, -2.048], [-6.02, 5.793, -2.048], [-8.027, -4.634, -2.048], [-2.007, 5.793, -2.048], [-2.007, -1.158, -2.048], [-4.013, 0.0, -1.229], [-6.02, 3.476, -1.229], [-2.007, 3.476, -1.229], [-4.013, 6.951, -1.229], [-6.02, -3.476, -1.229], [-8.027, 0.0, -1.229], [-2.007, 10.427, -1.229], [-4.013, 0.0, 1.229], [-6.02, 3.476, 1.229], [-2.007, 3.476, 1.229], [-4.013, 6.951, 1.229], [-6.02, -3.476, 1.229], [-8.027, 0.0, 1.229], [0.0, 0.0, 1.229], [-2.007, 1.158, 2.048], [-4.013, 4.634, 2.048], [-8.027, -2.317, 2.048], [-2.007, 8.11, 2.048], [-4.013, -2.317, 2.048], [-6.02, 1.158, 2.048], [-8.027, 4.634, 2.048], [-2.007, 1.158, 4.506], [-4.013, 4.634, 4.506], [-8.027, -2.317, 4.506], [-2.007, 8.11, 4.506], [-4.013, -2.317, 4.506], [-6.02, 1.158, 4.506], [-8.027, 4.634, 4.506], [-8.027, -4.634, 5.325], [-2.007, 5.793, 5.325], [-6.02, -1.158, 5.325], [-8.027, 2.317, 5.325], [-2.007, -1.158, 5.325], [-4.013, 2.317, 5.325], [-6.02, 5.793, 5.325], [-8.054, -4.659, 7.766], [-2.011, 5.81, 7.78], [-1.989, -1.147, 7.791], [-6.031, 5.776, 7.793], [-6.072, -1.158, 7.796], [-4.01, 2.324, 7.8], [-7.992, 2.304, 7.802], [-4.035, -0.02, 8.552], [-6.061, -3.504, 8.541], [-4.03, 6.956, 8.573], [-1.998, 3.499, 8.601], [-9.981, 3.464, 8.623], [-5.994, 3.471, 8.686], [-8.068, 0.009, 8.701], [-6.131, -3.52, 10.973], [-4.065, -0.055, 10.998], [-4.024, 7.007, 11.028], [-1.901, 3.577, 11.079], [-9.877, 3.464, 11.098], [-5.98, 3.492, 11.204], [-8.163, 0.041, 11.207], [-1.994, 1.161, 11.547], [-4.135, -2.39, 11.78], [-6.03, 1.109, 11.897], [-3.935, 4.704, 11.919], [-7.94, -2.26, 12.15], [-7.875, 4.715, 12.19], [-2.187, 8.187, 12.214], [-1.412, 0.485, 13.988], [-5.304, -2.892, 14.011], [-4.488, 6.202, 14.323], [-2.003, 3.782, 14.388], [-6.338, 0.283, 14.464], [-7.066, 5.119, 14.546], [-7.61, -2.126, 14.534], [-8.354, 2.712, 14.532], [-2.838, 8.439, 14.55], [-7.411, -4.654, 15.206], [-3.434, -1.248, 15.261], [-1.335, 6.601, 15.638], [-5.508, 3.244, 15.815], [-4.945, 0.584, 16.763], [-3.926, 7.449, 16.763], [-8.012, 4.029, 16.875], [-0.906, 4.017, 16.862], [-2.482, 1.749, 16.756], [-6.446, 6.32, 16.805], [-6.45, -1.786, 16.832], [-2.407, 9.733, 16.832], [-7.459, 1.387, 17.456], [-3.418, 4.904, 17.368], [-7.529, -4.747, 18.29], [-3.496, -1.256, 18.273], [-9.024, 3.014, 19.089], [-5.031, 6.576, 19.076], [-1.995, 3.055, 19.054], [-6.028, -0.406, 19.068], [-8.552, -1.552, 19.047], [-4.543, 1.912, 19.032], [-6.523, 4.202, 19.023], [-2.528, 7.662, 19.05], [-5.549, -3.023, 19.881], [-1.549, 0.447, 19.802], [-7.601, 1.259, 20.573], [-3.6, 4.729, 20.494], [-7.156, -1.35, 21.32], [-3.124, 2.112, 21.307], [-2.134, 9.118, 21.287], [-6.127, 5.557, 21.301], [-8.629, 4.468, 21.326], [-4.634, 7.929, 21.354], [-4.607, -0.206, 21.342], [-8.626, -3.693, 21.328], [-5.652, 2.96, 22.102], [-1.619, 6.451, 22.087], [-5.73, -3.203, 23.008], [-1.69, 0.318, 22.92]]}}], "notes_on_the_results": {"notes": ["at hole barriers under 0.02 eV the Fermi level is inside r²SCAN's own valence band, whose holes may hold the barrier up"]}, "run_times": ["structure search with the learned potential PET-MAD, 5 runs (154 to 182 atoms): 643 to 1,102 s each on 16 vCPUs (AMD EPYC, Intel Xeon).", "r²SCAN relaxation in our DFT code, 3 runs (175 to 182 atoms): 125 to 242 s each on 60 vCPUs (Intel Xeon).", "r²SCAN single point in our DFT code (182 atoms): 1,687 s on 60 vCPUs (AMD EPYC).", "r²SCAN single point in our DFT code, 2 runs (175 to 182 atoms): 367 to 429 s each on 60 vCPUs (Intel Xeon)."]}